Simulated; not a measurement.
{"what": "The least recoil energy that knocks Re off a surface, as in sputtering and in the ion step of plasma atomic layer etching", "surface": "bare Re(0001)", "kick": "It's given to the Re atom, along the outward normal.", "series": "Other records change the material, its ending, the modifier, its coverage, the kicked atoms or the angle.", "method": "Born–Oppenheimer molecular dynamics in plane-wave PAW DFT, with r²SCAN in VASP, a cutoff of 400 eV and no dipole correction. It has a shifted 2×2 mesh, Gaussian smearing of 0.2 eV, whose free energy it follows, and the PAW file Re.", "search": "The kicked atoms are given one common velocity, and the rest start still, at 0 K. Velocity Verlet moves them on VASP's forces, with no thermostat and a time step that keeps each move under about 0.1 Å. As bonds stretch, the electrons are solved again from spin-polarised starts, and a lower state is taken. A trial near the threshold then goes back to about where that state became the lower. The energy that it still gains is added to the outward motion of the kicked atoms and their ligands. A trial ends once the leading atom has turned back, or has come clear, with whatever it carries, by 2.5 Å more than the covalent radii's sum and at least 4 Å, or by 0.8 Å less once it's over the whole slab and pulled by under 0.2 eV/Å. One that does neither in 1.6 ps or 700 steps, or that nears the slab's next image, counts as not leaving. One that is clear counts as leaving if it has energy to spare. That is its kinetic energy along the normal, less the binding that remains and the numerical drift of the total energy, of which a hot molecule, or one with atoms that weren't kicked, is charged only its rise's share. The binding comes from the slab and the fragment calculated apart, each neutral and as it stands. Kicks are tried until one that takes it off and one that doesn't lie within 6%. That assumes that a stronger kick never does less, which can fail where the atom runs into others or can take them with it. Where that seemed likely, a weaker kick was tried too.", "limits": "This is one site and one direction, and counts only the first flight. What leaves is taken to be neutral, and the electrons stay in their lowest state that was found. Their total spin is free to change, which a real flight may be too quick for, and would then cost more. There are no vibrations, which would spread the threshold, and no spin–orbit coupling, which would lower it for a heavy open-shell atom. It isn't the ion energy at which sputtering begins, since an ion passes on only part of its energy, and that has to be turned outwards.", "check_against_measurements": "Three thresholds in r²SCAN were checked against electron-beam damage. A threshold's largest part is the energy to free an atom, which was checked by 24 elements' cohesive energies, without zero-point or spin–orbit terms. In r²SCAN those are a mean of 0.36 eV (6%) off, and the differences between elements 0.51 eV (25%), of which 94% have the right sign. The three thresholds meet the marks that were set beforehand, but those differences miss theirs, of 20%, so a comparison between elemental solids is rough. Re's own cohesive energy is 7.51 eV, 6.4% under the measured one (Kittel, 2005).", "slab": "Re₆₀, over 79 Å². The slab was cut from the bulk crystal, with 5 atomic layers. The lowest 2 are held at the bulk's places. Its lattice is r²SCAN+rVV10's, from our DFT code. Its free atoms were relaxed in r²SCAN in VASP, to a largest force of 0.03 eV/Å. The relaxation was local, and in this one cell, so it can miss a reconstruction of the real face.", "threshold_in_r²SCAN": {"eV": 11.0, "between_eV": [10.75, 11.34], "found": "as the middle of those two kicks, to within 2.7%", "the_Re_leaves_just_above_it_as": "Re", "ratio_to_the_frozen_removal_energy": 1.06}, "the_kicked_atoms": {"about": "In r²SCAN, before the kick. Bonds are judged by distance, up to 1.25 times the covalent radii's sum, but none is counted between a compound's cations, and only one for an H on a non-metal. Bader's charges scatter by about 0.1 e between like atoms.", "kicked_mass_Da": 186.2, "depth_of_the_Re_under_the_highest_atom_Å": 0.0, "bonds_to_the_rest_Å": {"Re–Re": [2.64, 2.64, 2.64, 2.75, 2.75, 2.75, 2.75, 2.75, 2.75]}, "Bader_charges_e": {"the_kicked_Re": -0.06, "mean_of_the_atoms_that_hold_it": {"Re": -0.02}}}, "frozen_removal_energy": {"about": "The energy to take the kicked atoms far away with every atom frozen, theirs and the slab's, as single points on the r²SCAN structure. The slab and the free atoms are each neutral, and each the lowest that a few starting spins led to. The other methods start from r²SCAN's electronic states, and only rVV10 has long-range dispersion. Nothing relaxes, so it's more than a desorption energy.", "eV": {"r²SCAN": 10.41, "r²SCAN+rVV10": 10.85, "PBEsol": 11.77, "RPBE": 9.57}, "the_methods": "agree that it costs energy", "spread_eV": 2.2, "spread_%_of_r²SCAN's": 21.1, "moments_in_r²SCAN_μB": {"free Re": 5, "the slab that is left": 0.12}}, "trials_in_r²SCAN": [{"kick_eV": 10.75, "outcome": "the Re turned back", "after_fs": 715, "steps_calculated": 133, "highest_rise_Å": 4.64, "gained_by_changes_of_spin_state_eV": 0.01, "drift_of_the_total_energy_%_of_the_kick": -0.7}, {"kick_eV": 11.34, "outcome": "Re leaves", "after_fs": 300, "steps_calculated": 65, "highest_rise_Å": 4.72, "kinetic_energy_along_the_normal_eV": 0.56, "binding_that_remains_eV": 0.15, "spare_eV": 0.51, "gained_by_changes_of_spin_state_eV": 0.01, "drift_of_the_total_energy_%_of_the_kick": -0.9}, {"kick_eV": 14.88, "outcome": "Re leaves", "after_fs": 171, "steps_calculated": 53, "highest_rise_Å": 4.67, "kinetic_energy_along_the_normal_eV": 4.17, "binding_that_remains_eV": 0.18, "spare_eV": 4.08, "gained_by_changes_of_spin_state_eV": 0.09, "drift_of_the_total_energy_%_of_the_kick": -0.6}], "the_slowest_flight_that_left": {"about": "In r²SCAN, after the kick of 11.34 eV. The rise, the kinetic energy and the pull are along the normal, for the centre of mass of the kicked atoms with any ligands that hung on them, less any that have broken away. Their moment is that within the PAW spheres, which hold only part of it.", "columns": ["fs", "rise_Å", "kinetic_energy_eV", "the_cell's_potential_energy_eV", "pull_back_eV_per_Å", "moment_μB"], "rows": [[15.95, 0.54, 10.07, 1.25, 3.76, 0.0], [33.37, 1.07, 8.24, 3.0, 3.51, 2.26], [49.44, 1.52, 6.58, 4.56, 3.83, 3.14], [71.63, 2.05, 4.66, 6.38, 3.26, 3.96], [98.39, 2.58, 3.07, 8.0, 2.63, 4.37], [125.72, 3.02, 2.05, 9.11, 2.02, 4.59], [167.72, 3.55, 1.18, 9.85, 1.23, 4.71], [215.72, 4.03, 0.79, 10.05, 0.54, 4.69], [275.72, 4.53, 0.6, 10.42, 0.27, 4.67]], "hardest_pull_eV_per_Å": 3.94, "at_a_rise_of_Å": 0.62, "as_Re_comes_clear": {"angle_from_the_normal_deg": 1, "kinetic_energy_of_its_sideways_motion_eV": 0.0, "kinetic_energy_of_the_slab_eV": 0.24, "largest_move_of_an_atom_of_the_slab_Å": 0.13}}, "least_energy_of_a_particle_that_could_give_the_kick": {"about": "By the kinematics of one elastic head-on collision, from the r²SCAN threshold. They hold only for one direct hit from behind the atom, as by an electron that has crossed a thin foil, and aren't thresholds for a plasma's ions.", "an_ion_eV": {"He": 134.0, "Ne": 31.3, "Ar": 19.0, "Kr": 12.9, "Xe": 11.4}, "an_electron_keV": 593.0}, "tests_of_the_method": {"The frozen removal energy in r²SCAN on a shifted 4×4 mesh": {"eV": 10.5, "difference_eV": 0.09, "difference_%": 0.8}}, "structure": {"about": "In Å, with atoms counted from 0.", "cell": [[9.532, 0.0, 0.0], [-4.766, 8.255, 0.0], [0.0, 0.0, 22.9]], "symbols": ["Re", "Re", "Re", "Re", "Re", "Re", "Re", "Re", "Re", "Re", "Re", "Re", "Re", "Re", "Re", "Re", "Re", "Re", "Re", "Re", "Re", "Re", "Re", "Re", "Re", "Re", "Re", "Re", "Re", "Re", "Re", "Re", "Re", "Re", "Re", "Re", "Re", "Re", "Re", "Re", "Re", "Re", "Re", "Re", "Re", "Re", "Re", "Re", "Re", "Re", "Re", "Re", "Re", "Re", "Re", "Re", "Re", "Re", "Re", "Re"], "positions": [[-1.589, 5.503, 2.0], [3.177, 0.0, 2.0], [0.794, 1.376, 2.0], [0.794, 4.127, 2.0], [0.794, 6.879, 2.0], [3.177, 2.752, 2.0], [3.177, 5.503, 2.0], [7.943, 0.0, 2.0], [5.56, 1.376, 2.0], [5.56, 4.127, 2.0], [-3.972, 6.879, 2.0], [-1.589, 2.752, 2.0], [-0.794, 4.127, 4.226], [-0.794, 6.879, 4.226], [1.589, 0.0, 4.226], [1.589, 2.752, 4.226], [1.589, 5.503, 4.226], [3.972, 1.376, 4.226], [3.972, 4.127, 4.226], [3.972, 6.879, 4.226], [6.354, 0.0, 4.226], [6.354, 2.752, 4.226], [-3.177, 5.503, 4.226], [-0.794, 1.376, 4.226], [-1.588, 5.504, 6.451], [3.178, 0.001, 6.451], [0.795, 1.377, 6.451], [0.795, 4.128, 6.451], [0.795, 6.88, 6.451], [3.178, 2.753, 6.451], [3.178, 5.504, 6.451], [7.944, 0.001, 6.451], [5.561, 1.377, 6.451], [5.561, 4.128, 6.451], [-3.971, 6.88, 6.451], [-1.588, 2.753, 6.451], [-0.794, 4.128, 8.745], [-0.794, 6.88, 8.745], [1.589, 0.001, 8.745], [1.589, 2.752, 8.745], [1.589, 5.504, 8.745], [3.972, 1.377, 8.745], [3.972, 4.128, 8.745], [3.972, 6.88, 8.745], [6.355, 0.001, 8.745], [6.355, 2.752, 8.745], [-3.177, 5.504, 8.745], [-0.794, 1.377, 8.745], [-1.588, 5.503, 10.851], [3.177, 0.0, 10.851], [0.794, 1.376, 10.851], [0.794, 4.127, 10.851], [0.794, 6.879, 10.851], [3.177, 2.752, 10.851], [3.177, 5.503, 10.851], [7.943, 0.0, 10.851], [5.56, 1.376, 10.851], [5.56, 4.127, 10.851], [-3.971, 6.879, 10.851], [-1.589, 2.752, 10.851]], "held_atoms": [0, 1, 2, 3, 4, 5, 6, 7, 8, 9, 10, 11, 12, 13, 14, 15, 16, 17, 18, 19, 20, 21, 22, 23], "kicked_atoms": [48], "direction_of_the_kick": [0, 0, 1], "moves_of_over_0.2_Å_by_the_end_of_the_trial_at_11.34_eV": {"Re 48": [0.0, 0.0, 4.72]}}, "run_times": ["r²SCAN relaxation in VASP (60 atoms): 1,228 s on 32 vCPUs (AMD EPYC).", "single point in VASP (r²SCAN), 6 runs (59 to 60 atoms): 198 to 1,070 s each on 32 vCPUs (AMD EPYC, Intel Xeon).", "single points of a free atom or molecule in VASP, in several spin states (r²SCAN) (1 atoms): 404 s on 16 vCPUs (Intel Xeon).", "a leg of a r²SCAN trajectory in VASP, 8 runs (60 atoms): 1,257 to 5,803 s each on 32 vCPUs (AMD EPYC, Intel Xeon).", "single points in VASP (r²SCAN, r²SCAN+rVV10, PBEsol, RPBE), 2 runs (59 to 60 atoms): 299 to 374 s each on 32 vCPUs (AMD EPYC).", "single points of a free atom or molecule in VASP, in several spin states (r²SCAN, r²SCAN+rVV10, PBEsol, RPBE) (1 atoms): 525 s on 16 vCPUs (AMD EPYC).", "r²SCAN single point in VASP, with Bader's charges by critic2 (60 atoms): 206 s on 32 vCPUs (AMD EPYC)."]}